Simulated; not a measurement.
{"formula": "VIrB3", "space_group": "Cmcm", "property": "Mössbauer parameters", "of": {"nucleus": "193Ir"}, "method": {"name": "r²SCAN", "program": "dft", "known_error": "These runs use's own PAW data, which differ from the ground state's."}, "notes": ["Spin–orbit coupling is left out, which can move the gradients at and beside Ir. In our tests it moved some heavy elements' by next to nothing, and Bi's in Bi₂Se₃ by over half."], "structure": {"cell": {"a": 3.179, "b": 17.961, "c": 3.088}, "sites": [["V", "4c", 0, 0.071, 0.25], ["Ir", "4c", 0, 0.7998, 0.25], ["B", "4c", 0, 0.3807, 0.25], ["B", "4c", 0, 0.4766, 0.25], ["B", "4c", 0, 0.6742, 0.25]], "relaxed_in": "r²SCAN", "starting_structure": "a guess, made by putting other elements into another crystal's structure, and relaxing or resizing it with learned potentials"}, "values": {"sites": {"Ir": {"isomer_shift_mm_per_s": -0.88, "quadrupole_splitting_mm_per_s": -0.76, "Vzz_1e21_V_per_m2": -4.74, "asymmetry": 0.52, "Vzz_axis": "along b (towards a neighbouring B)"}}}, "ground_state": {"method": "r²SCAN", "program": "dft", "energy_above_hull_meV_per_atom": 102, "magnetic_order": "none"}, "notes_on_the_results": {"notes": ["The parameters are for atoms at rest. Velocities are for the γ ray of 73 keV. The splitting has the sign of eQVzz, for the ground level's tabulated quadrupole moment Q of +751 mb (Stone, IAEA, INDC(NDS)-0833, 2021).", "By Löwdin's projections in the DFT code, Ir's d orbitals hold 7.85 electrons, and dxy + dx²−y² − (dxz + dyz)/2 − dz² is +0.11, with z along the axis of Vzz. These counts move charge from anions to cations, so they compare only between sites with like neighbours, and to about 0.03 electron. A positive imbalance makes Vzz more positive, but uneven p orbitals, which aren't counted, often outweigh it.", "The isomer shift is against Ir metal, from the density at the nucleus by a straight line that is fitted to the measured shifts of 7 sites. So few sites make the known error itself unsure, and five of them are complex ions, which we calculated in salts of our own choice."]}, "run_times": {"this_property": ["r²SCAN single point with electric field gradients (10 atoms, 4,680 k-points): 1.7 min on 4 vCPUs (Intel Xeon).", "r²SCAN single point with electric field gradients on a coarser k-mesh as a check (10 atoms, 2,080 k-points): 26 s on 4 vCPUs (Intel Xeon).", "r²SCAN single point (10 atoms, 1,056 k-points): 19 s on 4 vCPUs (AMD EPYC).", "Together these used 9.7 vCPU-minutes."]}}